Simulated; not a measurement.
{"material": "amorphous LaScO₃ on GaN", "family": "amorphous insulators on GaN and silicon carbide", "design": {"channel": "GaN", "host": "La", "guest": "Sc", "share": 0.5, "nitrogen": 0}, "what": "one cell of amorphous LaScO₃", "formula": "La20Sc20O60", "method": "Quenched from the melt with the learned potential PET-MAD, which also gave the vibrations, and relaxed with its cell in r²SCAN (our DFT code). The gap with vibrations is from one snapshot, so its difference from the gap at rest is noisy. A gap is at Γ. It passes over one filled level for every 20 anions, and up to as many empty ones that are spread over fewer than ten atoms. The optical permittivity is from r²SCAN in VASP.", "check_against_measurements": {"summary": "Barriers for holes were compared with 18 photoemission values from three groups, mostly of simple oxides on GaN. A change of insulator within one group's values was 0.63 eV off, against 1.03 eV for predicting no change, but among the metal oxides alone it was hardly better than predicting no change. Barriers for electrons failed the same check (1.6 eV off, no better than no change), and oxynitrides, the interface's own dipole and the other properties are unchecked.", "properties": {"barrier for holes": {"bar": "missed, with an error in a change of 0.63 eV, where 0.5 was allowed and predicting no change gives 1.03", "least_change_taken_as_resolved": "0.65 eV"}}, "failed": {"barrier for electrons": "an error in a change of 1.63 eV, against a bar of 0.50 and 1.60 for predicting no change"}}, "known_limit": "Against 12 measured cases on GaN and SiC, ten of this method's conduction edges were within about 0.8 eV, as often high as low. MgO's was about 3 eV too low, and that of an oxide of Al and Ti 1.5 eV too high. So a change in the barrier for electrons between insulators was no better than predicting none.", "caveats": ["By our own rule, a cell is partly crystallised if its cations' strongest Bragg peak is over half a perfect crystal's. Glassy ones have 0.15 to 0.4 of it, and some lie between.", "The hybrid's gaps of these glasses can miss those of real films by about 2 eV either way. Silica's is 9.9 eV against a measured 8.9 (Afanas'ev and Stesmans, 2000), and MgO's barriers on GaN are 2.3 eV for holes and 0.1 for electrons, against a measured 1.2 and 2.8 (Supardan and colleagues, 2019)."], "quench_ps": 13.8, "partly_crystallised": false, "density_g_cm3": 5.186, "optical_permittivity_zz": 4.232, "gap_ev": {"r2scan": 4.153, "hse06": 5.182, "dielectric_dependent_pbe0": 5.809, "dielectric_dependent_pbe0_with_vibrations": 5.595}, "cations": {"La": {"anions_around": 6.75, "median_bond_angstrom": 2.476}, "Sc": {"anions_around": 5.55, "median_bond_angstrom": 2.095}}, "largest_force_left_ev_angstrom": 0.014, "structure_from_learned_potential": {"lattice_angstrom": [[11.402, 0.0, 0.0], [0.0, 11.402, 0.0], [0.0, 0.0, 11.402]], "sites_fractional": [["Sc", 0.5821, 0.7711, 0.3432], ["Sc", 0.2594, 0.5993, 0.8682], ["O", 0.0147, 0.2839, 0.8534], ["La", 0.1659, 0.2884, 0.4061], ["La", 0.4677, 0.268, 0.1954], ["O", 0.2454, 0.9455, 0.6937], ["Sc", 0.4757, 0.396, 0.8405], ["La", 0.1405, 0.79, 0.067], ["O", 0.3209, 0.7646, 0.9505], ["O", 0.2149, 0.1541, 0.836], ["Sc", 0.6517, 0.048, 0.2828], ["O", 0.6106, 0.4557, 0.1725], ["Sc", 0.9216, 0.4178, 0.5214], ["La", 0.5045, 0.2865, 0.5369], ["O", 0.4164, 0.0054, 0.8982], ["O", 0.9969, 0.8048, 0.5544], ["O", 0.4999, 0.8326, 0.4867], ["Sc", 0.6834, 0.463, 0.6813], ["O", 0.7144, 0.8652, 0.9699], ["O", 0.2178, 0.8965, 0.4454], ["La", 0.921, 0.0111, 0.1466], ["La", 0.6727, 0.1413, 0.9593], ["Sc", 0.055, 0.1086, 0.8973], ["O", 0.9308, 0.2308, 0.5495], ["O", 0.5446, 0.1739, 0.358], ["O", 0.5022, 0.8211, 0.7351], ["O", 0.5885, 0.728, 0.1467], ["O", 0.5091, 0.2792, 0.9794], ["La", 0.6266, 0.963, 0.6262], ["O", 0.9765, 0.0292, 0.7624], ["Sc", 0.2388, 0.7735, 0.3267], ["O", 0.9032, 0.3861, 0.3342], ["La", 0.4613, 0.6625, 0.5862], ["O", 0.1066, 0.0039, 0.0348], ["La", 0.1287, 0.6361, 0.5884], ["La", 0.4557, 0.8978, 0.0927], ["Sc", 0.3462, 0.8533, 0.7989], ["Sc", 0.8694, 0.8909, 0.8703], ["O", 0.214, 0.1747, 0.5766], ["La", 0.618, 0.7204, 0.8688], ["O", 0.6696, 0.3766, 0.8317], ["O", 0.055, 0.2091, 0.1747], ["Sc", 0.9984, 0.5461, 0.2736], ["Sc", 0.9009, 0.3055, 0.1714], ["La", 0.711, 0.5196, 0.3461], ["Sc", 0.3349, 0.5261, 0.3331], ["O", 0.1402, 0.5961, 0.9997], ["O", 0.8674, 0.4767, 0.6863], ["O", 0.8743, 0.0721, 0.9611], ["O", 0.5167, 0.5972, 0.3676], ["O", 0.1623, 0.4663, 0.2895], ["O", 0.7654, 0.893, 0.2318], ["O", 0.6897, 0.1168, 0.7518], ["O", 0.8437, 0.6413, 0.234], ["O", 0.0808, 0.723, 0.2667], ["O", 0.9422, 0.7298, 0.8192], ["O", 0.2708, 0.9212, 0.1957], ["Sc", 0.8607, 0.1371, 0.4142], ["La", 0.1761, 0.3399, 0.7353], ["O", 0.1226, 0.538, 0.7703], ["O", 0.2991, 0.6886, 0.7172], ["Sc", 0.7725, 0.7523, 0.1061], ["O", 0.7603, 0.8549, 0.7362], ["O", 0.3614, 0.3738, 0.4234], ["O", 0.6557, 0.6325, 0.6886], ["O", 0.933, 0.8228, 0.0509], ["Sc", 0.1991, 0.0925, 0.1657], ["Sc", 0.3223, 0.1016, 0.691], ["O", 0.4061, 0.2503, 0.7567], ["O", 0.4604, 0.0857, 0.5829], ["O", 0.3013, 0.4285, 0.8891], ["O", 0.2846, 0.1574, 0.3056], ["O", 0.2942, 0.2062, 0.0766], ["O", 0.7052, 0.3914, 0.5196], ["O", 0.278, 0.6454, 0.4541], ["O", 0.0982, 0.4218, 0.5543], ["O", 0.4991, 0.4557, 0.6694], ["O", 0.9798, 0.0185, 0.375], ["La", 0.1859, 0.4005, 0.0865], ["La", 0.0802, 0.9877, 0.5757], ["O", 0.7243, 0.7217, 0.4399], ["O", 0.7326, 0.0316, 0.4544], ["O", 0.5179, 0.5448, 0.9556], ["O", 0.3461, 0.6819, 0.2146], ["La", 0.9028, 0.8027, 0.367], ["O", 0.5672, 0.0827, 0.1214], ["La", 0.381, 0.0071, 0.4099], ["La", 0.8427, 0.6981, 0.6386], ["Sc", 0.6774, 0.4444, 0.0054], ["La", 0.9559, 0.5467, 0.9051], ["O", 0.8024, 0.1561, 0.2458], ["O", 0.7642, 0.5993, 0.9814], ["O", 0.3681, 0.4476, 0.1712], ["O", 0.5198, 0.9259, 0.2816], ["La", 0.8531, 0.223, 0.7394], ["O", 0.9847, 0.4533, 0.1153], ["O", 0.7801, 0.3073, 0.0425], ["Sc", 0.3705, 0.1718, 0.9237], ["Sc", 0.4828, 0.5824, 0.1317], ["O", 0.9437, 0.5851, 0.4559]]}, "structure_after_r2scan": {"lattice_angstrom": [[11.555, -0.08, -0.141], [-0.08, 11.169, -0.036], [-0.141, -0.036, 11.508]], "sites_fractional": [["Sc", 0.5793, 0.7683, 0.3463], ["Sc", 0.2527, 0.6, 0.8666], ["O", 0.0228, 0.2924, 0.8646], ["La", 0.165, 0.2896, 0.4018], ["La", 0.4674, 0.2681, 0.1895], ["O", 0.2487, 0.9414, 0.6894], ["Sc", 0.476, 0.398, 0.8381], ["La", 0.1326, 0.7892, 0.064], ["O", 0.3105, 0.7671, 0.948], ["O", 0.2135, 0.1483, 0.8299], ["Sc", 0.6516, 0.0484, 0.281], ["O", 0.6075, 0.4526, 0.1724], ["Sc", 0.9245, 0.4142, 0.5256], ["La", 0.5032, 0.289, 0.5293], ["O", 0.4182, 0.0041, 0.8973], ["O", 0.9989, 0.806, 0.5575], ["O", 0.5024, 0.8324, 0.4873], ["Sc", 0.6846, 0.4592, 0.6809], ["O", 0.7168, 0.8705, 0.9705], ["O", 0.2137, 0.9032, 0.439], ["La", 0.9191, 0.0142, 0.1469], ["La", 0.6685, 0.1305, 0.9591], ["Sc", 0.0591, 0.1114, 0.9002], ["O", 0.9304, 0.2265, 0.5604], ["O", 0.5452, 0.1777, 0.3537], ["O", 0.5037, 0.8202, 0.7358], ["O", 0.5897, 0.7274, 0.1469], ["O", 0.5099, 0.2782, 0.9762], ["La", 0.629, 0.9617, 0.6226], ["O", 0.9798, 0.0316, 0.7643], ["Sc", 0.2371, 0.7765, 0.3236], ["O", 0.9103, 0.3731, 0.3408], ["La", 0.4622, 0.6593, 0.588], ["O", 0.1031, 0.0031, 0.0351], ["La", 0.1349, 0.6394, 0.5839], ["La", 0.4489, 0.8891, 0.0963], ["Sc", 0.3486, 0.852, 0.7974], ["Sc", 0.8702, 0.8944, 0.8728], ["O", 0.218, 0.175, 0.5724], ["La", 0.625, 0.7204, 0.866], ["O", 0.6667, 0.3812, 0.8336], ["O", 0.0565, 0.2099, 0.1759], ["Sc", 0.9988, 0.5464, 0.2772], ["Sc", 0.9009, 0.3042, 0.172], ["La", 0.7118, 0.5182, 0.3484], ["Sc", 0.3374, 0.5292, 0.331], ["O", 0.1367, 0.5905, 0.9975], ["O", 0.8675, 0.468, 0.6908], ["O", 0.876, 0.0764, 0.9581], ["O", 0.5186, 0.5922, 0.3697], ["O", 0.163, 0.4698, 0.2884], ["O", 0.766, 0.8948, 0.2314], ["O", 0.69, 0.1169, 0.7535], ["O", 0.8424, 0.6377, 0.237], ["O", 0.0792, 0.7221, 0.2667], ["O", 0.9402, 0.7299, 0.8296], ["O", 0.2681, 0.9209, 0.1939], ["Sc", 0.8581, 0.1451, 0.4151], ["La", 0.1755, 0.3392, 0.7338], ["O", 0.1164, 0.5429, 0.7666], ["O", 0.3036, 0.6818, 0.7158], ["Sc", 0.7716, 0.7502, 0.1085], ["O", 0.7636, 0.8564, 0.7371], ["O", 0.3591, 0.3783, 0.4244], ["O", 0.6621, 0.6316, 0.6853], ["O", 0.9303, 0.8228, 0.0585], ["Sc", 0.1995, 0.0928, 0.1647], ["Sc", 0.3259, 0.1012, 0.6863], ["O", 0.4006, 0.252, 0.7576], ["O", 0.4633, 0.0865, 0.5825], ["O", 0.3014, 0.4303, 0.8851], ["O", 0.287, 0.1612, 0.302], ["O", 0.2912, 0.2043, 0.071], ["O", 0.7052, 0.3896, 0.5179], ["O", 0.281, 0.6494, 0.4512], ["O", 0.0996, 0.4223, 0.552], ["O", 0.5028, 0.4545, 0.6676], ["O", 0.9749, 0.0247, 0.3799], ["La", 0.1812, 0.3999, 0.0866], ["La", 0.0804, 0.9944, 0.576], ["O", 0.7254, 0.724, 0.4388], ["O", 0.7306, 0.0357, 0.4533], ["O", 0.5184, 0.5475, 0.956], ["O", 0.3542, 0.6897, 0.2165], ["La", 0.9003, 0.805, 0.3692], ["O", 0.565, 0.0794, 0.1209], ["La", 0.3826, 0.0083, 0.4081], ["La", 0.8498, 0.6975, 0.6445], ["Sc", 0.6756, 0.4418, 0.0066], ["La", 0.953, 0.5361, 0.9056], ["O", 0.8003, 0.1575, 0.2445], ["O", 0.7653, 0.5979, 0.9841], ["O", 0.3646, 0.4494, 0.1692], ["O", 0.5183, 0.9251, 0.2832], ["La", 0.8554, 0.2206, 0.7483], ["O", 0.9821, 0.4553, 0.1201], ["O", 0.7806, 0.3064, 0.0409], ["Sc", 0.3676, 0.1709, 0.9211], ["Sc", 0.4842, 0.5797, 0.1291], ["O", 0.9398, 0.5833, 0.4584]]}, "run_times": ["r²SCAN and HSE06 on the channel's crystal in our DFT code (4 atoms): 11 s on 16 vCPUs (Intel Xeon).", "melt, quench and vibrations of the glass with PET-MAD, 6 runs (100 atoms): 2,043 to 2,118 s each on 4 vCPUs (AMD EPYC).", "r²SCAN relaxation of the glass in our DFT code, 6 runs (100 atoms): 109 to 695 s each on 16 vCPUs (AMD EPYC, Intel Xeon).", "levels of the glass in our DFT code, once with HSE06 and twice with dielectric-dependent PBE0, 6 runs (100 atoms): 292 to 590 s each on 16 vCPUs (AMD EPYC, Intel Xeon).", "melt and quench of the insulator on the channel with PET-MAD, 10 runs (282 atoms): 1,268 to 2,805 s each on 16 vCPUs (AMD EPYC).", "r²SCAN relaxation of the stack in our DFT code, 10 runs (372 atoms): 498 to 1,665 s each on 16 vCPUs (Intel Xeon)."]}